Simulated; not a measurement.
{"formula": "NaGd2TaO6", "space_group": "P2_1/c", "property": "relaxed structure and formation energy", "method": {"name": "r²SCAN", "program": "dft", "known_error": "On oxides and halides in our tests, it missed measured formation enthalpies by 0.07 eV per atom and volumes by 1% on average. Its competing phases and elements may have used any of our builds. Put on one zero, their energies agreed within 0.13 meV per atom in nine of ten, but about one magnetic run in fifty ended in another state."}, "notes": ["A learned potential took the relaxation's first steps, and DFT finished it. No distortion of lower symmetry was looked for, except any that an order of spins or orbitals brings, so the crystal may be unstable against one.", "The values with spin–orbit coupling rest on a further run, with no atom moved and the spins started along c. All the others leave it out.", "The hull is built from a list of measured and predicted phases of these elements, in the same method. Most of those were relaxed by a learned potential and then loosely by DFT, which in a few left the potential's cell as it was.", "In our tests the cohesive energies of 22 transition metals missed by 0.4 eV per atom on average, and a compound carries its elements' errors in proportion.", "A label such as O1 counts that element's sites, in the structure's order.", "The formation energy is relative to bcc Na, ferromagnetic hcp Gd, bcc Ta and O₂ molecules.", "Our list of phases has no other structure of this formula, so none was compared.", "In a wide-gap oxide of Ti, V, Nb, Ta, Mo or W, the gap in r²SCAN is typically 0 to 15% below the measured edge of absorption, by our tests.", "r²SCAN can choose the wrong magnetic order, or give one to a crystal that really has none."], "structure": {"cell": {"a": 5.495, "b": 5.832, "c": 9.63, "beta": 122.87}, "sites": [["Na", "2a", 0, 0, 0], ["Gd", "4e", 0.2148, 0.0642, 0.74], ["Ta", "2d", 0.5, 0, 0.5], ["O", "4e", 0.1522, 0.1758, 0.4451], ["O", "4e", 0.2463, 0.7214, 0.4117], ["O", "4e", 0.4169, 0.0729, 0.276]], "relaxed_in": "r²SCAN", "before_relaxation": {"source": "a guess, made by putting other elements into another crystal's structure, and relaxing or resizing it with learned potentials", "space_group": "P2_1/c", "cell": {"a": 5.485, "b": 5.81, "c": 9.673, "beta": 122.58}, "sites": [["Na", "2a", 0, 0, 0], ["Gd", "4e", 0.2127, 0.0624, 0.7388], ["Ta", "2d", 0.5, 0, 0.5], ["O", "4e", 0.153, 0.1778, 0.4461], ["O", "4e", 0.2428, 0.7222, 0.4096], ["O", "4e", 0.4197, 0.0765, 0.2778]]}}, "values": {"formation_energy_eV_per_atom": -3.312, "energy_above_hull_meV_per_atom": 23, "cohesive_energy_eV_per_atom": 6.72, "band_gap_eV": 4.64, "gap_is_direct": false, "least_direct_gap_eV": 4.66, "density_g_per_cm3": 7.87, "volume_Å3_per_atom": 12.96, "magnetic_order": "antiferromagnetic", "kind_of_order_is_decided_in_this_method": true, "net_moment_μB_per_formula_unit": 0.0, "formation_energy_with_spin_orbit_eV_per_atom": -3.311, "band_gap_with_spin_orbit_eV": 4.6, "dimensions_of_bonding": 3, "is_polar": false, "nearest_neighbours_Å": {"Ta–O": 1.97, "Na–O": 2.24, "Gd–O": 2.26}, "neighbours": {"Na": "6 O (2 at 2.24, 2 at 2.34 and 2 at 2.43 Å) [NaO₆ octahedron, angles 82 to 98°]", "Gd": "7 O at 2.26 to 2.75 Å [1 more O at 3.17 Å]", "Ta": "6 O (2 at 1.97, 2 at 1.99 and 2 at 2.01 Å) [TaO₆ octahedron]", "O1": "1 Ta at 1.97 Å, 1 Na at 2.24 Å and 3 Gd (1 at 2.30, 1 at 2.66 and 1 at 2.75 Å)", "O2": "1 Ta at 2.01 Å, 2 Gd at 2.29 and 2.47 Å and 1 Na at 2.34 Å", "O3": "1 Ta at 1.99 Å, 2 Gd at 2.26 and 2.33 Å and 1 Na at 2.43 Å"}, "shortest_distances_of_other_pairs_Å": {"Na–Gd": 3.2, "Gd–Ta": 3.31, "Gd–Gd": 3.82}, "lowest_mixture_of_other_formulas": [{"formula": "Gd3TaO7", "space_group": "C222_1", "share_of_atoms": 0.733, "formation_energy_eV_per_atom": -3.632, "structure_is_from": "the Materials Project"}, {"formula": "Na3TaO4", "space_group": "C2/m", "share_of_atoms": 0.267, "formation_energy_eV_per_atom": -2.521, "structure_is_by_analogy": true}], "energy_above_that_mixture_meV_per_atom": 23}, "notes_on_the_results": {"notes": ["Through its 6 O, Na shares faces with 2 Gd, edges with 2 Gd, and corners with 4 Gd and 6 Ta. Through its 7 O, Gd shares a face with 1 Na, edges with 1 Na, 3 Gd and 3 Ta, and corners with 2 Na, 4 Gd and 1 Ta. Through its 6 O, Ta shares edges with 6 Gd, and corners with 6 Na and 2 Gd.", "The relaxed crystal is itself among the listed phases, one built by analogy with a form of NaLa₂TaO₆.", "The band gap is indirect, from a point near k = (0.12, 0.5, 0.04) to the zone-boundary point k = (0.5, 0, 0). The least direct gap lies at the zone-boundary point k = (0, 0.5, 0). Here k is in the reciprocal axes of the conventional cell."]}, "run_times": {"relaxation_and_ground_state": ["The learned potential PET-OMat, first guess at the structure, which DFT may not use (20 atoms): 8 s on 4 vCPUs (AMD EPYC).", "r²SCAN single point, 7 runs (20 atoms, spin-polarised): from 25 s to 92 s (both of those: 24 k-points, light settings) on 4 vCPUs (Intel Xeon), summing to 5.7 min.", "r²SCAN single point, 11 runs (spin-polarised): from 12 s (40 atoms, 12 k-points, light settings) to 61 s (20 atoms, 150 k-points) on 16 vCPUs (Intel Xeon), summing to 5.1 min.", "r²SCAN relaxation (20 atoms, 36 k-points, spin-polarised, 7 steps): 20 s on 16 vCPUs (Intel Xeon).", "r²SCAN single point with band energies, 3 runs (20 atoms, spin-polarised): from 27 s (24 k-points, bands at 13 k-points) to 92 s (150 k-points, bands at 97 k-points) on 16 vCPUs (Intel Xeon), summing to 3.0 min.", "r²SCAN+SOC single point with band energies (20 atoms, 24 k-points, bands at 13 k-points): 43 s on 16 vCPUs (Intel Xeon).", "Together these used 2.8 vCPU-hours."]}}